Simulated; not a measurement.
{"material": "amorphous In₄₃Sn₃₂Al₂₅ oxide", "nominal_atomic_percent": {"Al": 9.4, "In": 16.17, "O": 62.41, "Sn": 12.03}, "how_its_cells_were_made": "The learned potential PET-MAD-S 1.6 cooled 6 melts of about 102 atoms (starting temperature 3700 K) at 80 to 82 K/ps, with its pressure corrected to DFT's, to 45% of their starting temperature, and then to 300 K in a few ps. VASP, in r²SCAN+rVV10 without spin, then relaxed each glass's atoms and volume at 0 K. Springs kept the hot anions from pairing. So fast a quench leaves more disorder than a real glass has, and the composition may really crystallise or unmix.", "cell": "Number 5 of 6. One cell's values scatter about the glass's.", "atoms_in_the_cell": {"Al": 10, "In": 16, "O": 63, "Sn": 12}, "structure": {"method": "A learned potential's quench, last relaxed in r²SCAN+rVV10 by our DFT code.", "cubic_cell_side_angstrom": 10.733, "positions_angstrom": {"Al": [[6.12, 6.21, 6.2], [8.46, 10.63, 2.11], [8.09, 3.16, 8.67], [0.32, 0.16, 8.93], [8.43, 0.17, 9.68], [9.37, 8.93, 7.76], [9.36, 6.41, 5.79], [5.94, 0.85, 7.29], [4.06, 8.66, 10.68], [3.35, 10.09, 8.15]], "In": [[3.84, 8.7, 5.68], [7.71, 3.73, 5.28], [0.53, 9.03, 0.81], [7.44, 8.64, 4.37], [9.86, 5.59, 10.01], [9.48, 6.33, 2.6], [5.59, 0.87, 3.82], [6.41, 8.84, 8.24], [0.69, 4.21, 7.17], [2.34, 6.07, 10.3], [4.46, 3.73, 7.98], [4.52, 3.88, 4.4], [7.81, 8.15, 0.48], [5.66, 0.81, 0.09], [7.18, 4.09, 2.15], [0.25, 9.19, 4.02]], "O": [[1.33, 8.06, 5.45], [4.21, 10.19, 9.83], [9.59, 4.12, 8.41], [8.52, 2.0, 10.0], [9.13, 2.32, 5.03], [1.48, 0.35, 3.69], [6.4, 2.86, 3.89], [2.91, 2.98, 1.3], [0.58, 2.11, 10.09], [4.57, 0.62, 1.89], [3.56, 7.07, 4.2], [9.93, 10.7, 4.92], [4.56, 1.85, 7.19], [9.22, 1.45, 2.23], [5.64, 5.25, 3.35], [7.79, 5.65, 6.06], [9.5, 0.38, 7.99], [9.64, 9.36, 2.29], [5.64, 7.92, 10.16], [5.96, 5.39, 0.79], [0.39, 2.98, 2.44], [5.87, 7.69, 5.29], [2.43, 3.19, 7.61], [6.09, 2.71, 1.05], [2.64, 10.5, 6.5], [2.22, 5.87, 6.66], [6.72, 0.44, 8.88], [2.0, 10.72, 0.91], [9.86, 7.33, 7.19], [4.29, 9.91, 4.12], [8.0, 6.52, 9.85], [6.63, 0.56, 5.7], [5.01, 9.96, 7.29], [0.78, 6.06, 2.97], [8.1, 9.33, 6.55], [9.88, 7.27, 0.74], [7.55, 10.41, 0.57], [2.38, 8.1, 10.46], [10.14, 10.48, 10.41], [9.29, 7.55, 4.4], [4.28, 8.55, 1.68], [0.35, 9.2, 8.25], [3.11, 8.32, 7.75], [3.43, 5.57, 1.48], [4.12, 5.12, 9.57], [2.06, 0.47, 8.85], [5.93, 6.84, 7.81], [10.65, 5.28, 5.52], [7.58, 2.36, 7.17], [7.27, 10.4, 3.35], [8.29, 9.06, 9.19], [8.53, 4.78, 3.52], [5.22, 4.68, 6.21], [2.53, 4.39, 4.03], [0.84, 6.11, 8.84], [0.91, 4.81, 0.38], [6.98, 7.57, 2.39], [6.53, 4.05, 8.92], [8.96, 4.31, 0.81], [3.83, 1.96, 4.54], [0.92, 2.41, 5.67], [4.22, 2.34, 9.91], [1.65, 8.65, 2.57]], "Sn": [[3.02, 10.18, 2.59], [4.55, 3.9, 0.56], [1.27, 7.55, 7.47], [4.89, 6.9, 2.61], [8.57, 0.72, 6.16], [0.01, 1.7, 3.98], [6.16, 5.93, 9.58], [1.74, 4.44, 2.17], [2.71, 1.68, 6.17], [2.45, 1.55, 10.55], [9.93, 2.57, 0.72], [1.79, 6.16, 4.73]]}}, "density": {"method": "The volume that VASP's r²SCAN+rVV10 gave after the learned potential's quench.", "known_error": "It was 4% from the measured density (root mean square) in 45 oxide glasses and dense films.", "g_per_cm3": 6.1}, "thermal_conductivity": {"method": "Calculated by the harmonic theory of Allen and Feldman, in r²SCAN+rVV10 without spin, by our plane-wave PAW DFT code. That relaxed the cell's atoms again at its volume, to 0.003 eV/Å, and found its force constants by perturbation theory, at 500 eV and Γ. They were interpolated to 4×4×4 wavevectors, with the long-ranged forces of the Born charges. A mode's diffusivity sums its couplings to the others by the heat flux, and we gave that sum's delta function a Gaussian's standard deviation of 1.2 meV, which is four spacings of the lower half of the modes. The modes have Bose–Einstein statistics, and the structure is frozen at every temperature. Anharmonicity, the long free paths of sound waves, any electrons' heat and a film's interfaces are left out.", "known_error": "It usually reads low, and it failed its check on films. For about 55 bulk oxide glasses at room temperature, it gave a median 0.8 of the measured value, and 0.65 to 1.1 for eight in ten. About a quarter of those were measured as diffusivities, which we multiplied by our own heat capacities. For 19 oxide and nitride films the median was 0.8 too, but that range was 0.5 to 1.6, and it predicted the changes between one laboratory's films no better than assuming none. In–Zn and In–Ga–Zn oxides read 0.45 to 0.75, and no oxide of Hf or Zr could be checked. Other temperatures are nearly unchecked, and the cold values can be much lower still, as Si₃N₄'s was at 100 K.", "at_300_k_w_per_m_k": 0.813, "along_x_y_and_z_at_300_k_w_per_m_k": [0.854, 0.785, 0.8], "by_temperature_w_per_m_k": {"100 K": 0.425, "150 K": 0.576, "200 K": 0.684, "250 K": 0.759, "300 K": 0.813, "400 K": 0.88, "500 K": 0.916, "600 K": 0.938}}, "dielectric_response": {"method": "Perturbation theory in r²SCAN+rVV10 by our DFT code, on a shifted 2×2×2 mesh, with the ions' part from the harmonic modes at Γ. One soft mode can dominate that part in a cell.", "known_error": "These weren't themselves checked against measurements. In 356 oxide cells both constants were a median 2% above those of a method in VASP, whose static constant erred by about 25% against measured oxides. That one was 1.6 to 1.8 times too high for five of nine films with much La or Zr, and only 0.4 to 0.6 of the four highest measured constants, those of Nb₂O₅, SrTa₂O₆, LaLuO₃ and a bismuth borate.", "electronic_dielectric_constant": 4.05, "static_dielectric_constant": 17.7, "mean_born_charges_e": {"Al": 2.87, "In": 3.34, "O": -2.06, "Sn": 3.98}}, "run_times": ["r²SCAN+rVV10 relaxation, perturbation theory with a field and Allen–Feldman sums in our DFT code (101 atoms): 627 s on 16 vCPUs (AMD EPYC)."]}